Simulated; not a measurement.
{"material": "GaN with Ge on 12.5% of the cation sites and compensating vacancies on 4.17% of the cation sites, stress-free", "series": ["Wurtzites with 6 Ge on cation sites and 2 cation vacancies, in a cell of 48 formula units, stress-free: the host changes", "GaN with 6 X on cation sites and 2 cation vacancies, in a cell of 48 formula units, stress-free: the element X changes", "GaN with 3n Ge on cation sites and n cation vacancies, in a cell of 48 formula units, stress-free: the number n changes"], "method": "Plane-wave PAW DFT in our DFT code, with static nuclei, in a neutral periodic cell of 48 formula units, Ga40Ge6N48. Structures were searched with the learned potential PET-MAD, which also proposed the steps, and relaxed on r²SCAN+rVV10's forces at the k-point (¼, ¼, ¼). Values in r²SCAN, PBEsol and LDA are each relaxed again in that functional, on its own lattice, and HSE06's are single points on the r²SCAN+rVV10 structures. Energies, gaps and charges are taken on four k-points that include Γ, after a search for lower electronic states, which also tries spin in the main method, and in the others if the gap is narrow. A gap is between the last filled and the first empty level there, a defect's included. The smooth cutoff is centred at 570 eV, or 510 eV in HSE06. The cell's size and c/a are free, and it keeps its hexagonal or cubic shape. The cations are in one fixed quasi-random arrangement. Coordinations are Hoppe's effective ones, with their weighted bond lengths. PET-MAD tried each compensating vacancy or guest anion on each site in turn, separately in each stress-free phase. The layered structure is the wurtzite's own cell, relaxed with each column's mean buckling held at zero, so it needn't be a minimum. Rock salt and zinc blende have a quasi-random arrangement of their own. Two cells' levels are lined up by the mean electrostatic potential at their N atoms. There is no vibrational, surface or interface energy.", "known_errors": ["The checks against measurements give mean differences, for r²SCAN+rVV10 unless another method is named. Our marks were set beforehand. A value's is in brackets, and changes between compositions or stresses have to be within 50% of their size, with 80% going the right way.", "The lattice constant a, against AlScN and GaScN films: 0.8% off on 13 values (mark 1%); the changes are 31% off; 9 of 9 go the right way. This met our marks.", "The ratio c/a, against AlScN, AlBN, GaScN and ZnMgO films: 0.9% off on 20 values (mark 1.5%); the changes are 33% off; 12 of 12 go the right way. This met our marks.", "The HSE06 gap, against AlScN, AlBN, AlYN and ZnMgO films: 12% off on 13 values (mark 10%); the changes are 39% off; 7 of 8 go the right way. This missed our marks.", "The dopant's share past which rock salt is lower than wurtzite, against where it first appears in films: 33% off on 4 values (mark 25%). This missed our marks. It's 49% against 35 to 40% in AlScN, 37% against 58% in ZnMgO, and 19% against 30% in AlCrN.", "Other dopants weren't checked, nor the effects of vacancies or strain.", "VASP's r²SCAN+rVV10 differs by 1% on 7 energies (of 339 meV per formula unit on average).", "In undoped crystals, on 33 energies (of 350 meV per formula unit on average), the differences from the RPA are 3% for r²SCAN+rVV10, 5% for r²SCAN, 9% for PBEsol, 6% for LDA and 4% for HSE06.", "A doped cell's stress-free phases are searched twice, the second time harder. So a lower form may remain.", "Another quasi-random arrangement of the dopants changed 36 energies between phases by 5% on average, and 27 meV per formula unit at most."], "energy_over_the_wurtzite_phase_meV_per_formula_unit": {"layered hexagonal (held flat)": {"r²SCAN+rVV10": 424.1, "r²SCAN": 429.9, "PBEsol": 401.5, "LDA": 415.4, "HSE06": 425.6, "methods_agree_on_the_sign": "yes"}, "rock salt": {"r²SCAN+rVV10": 772.2, "r²SCAN": 824.4, "PBEsol": 728.3, "LDA": 742.4, "HSE06": 834.2, "methods_agree_on_the_sign": "yes"}, "zinc blende": {"r²SCAN+rVV10": 17.7, "r²SCAN": 18.3, "PBEsol": 16.0, "LDA": 15.6, "HSE06": 23.4, "methods_agree_on_the_sign": "yes"}}, "lowest_of_these": {"r²SCAN+rVV10": "wurtzite", "r²SCAN": "wurtzite", "PBEsol": "wurtzite", "LDA": "wurtzite", "HSE06": "wurtzite"}, "changes": {"from": "GaN, stress-free", "the layered hexagonal (held flat) phase's energy over the wurtzite phase's, in meV per formula unit": {"r²SCAN+rVV10": -66.1, "r²SCAN": -65.5, "PBEsol": -66.6, "LDA": -71.6, "HSE06": -64.1, "methods_agree_on_the_sign": "yes"}, "the rock salt phase's energy over the wurtzite phase's, in meV per formula unit": {"r²SCAN+rVV10": -119.1, "r²SCAN": -122.7, "PBEsol": -132.2, "LDA": -138.2, "HSE06": -120.9, "methods_agree_on_the_sign": "yes"}, "the zinc blende phase's energy over the wurtzite phase's, in meV per formula unit": {"r²SCAN+rVV10": 4.0, "r²SCAN": 4.3, "PBEsol": 4.4, "LDA": 4.8, "HSE06": 4.5, "methods_agree_on_the_sign": "yes"}, "the wurtzite phase's gap, in eV": {"r²SCAN+rVV10": -1.13, "r²SCAN": -1.13, "PBEsol": -1.1, "LDA": -1.14, "HSE06": -1.09, "methods_agree_on_the_sign": "yes"}, "the wurtzite phase's last filled and first empty levels, in eV": {"HSE06": [1.06, -0.04]}}, "phases": {"wurtzite": {"search": "PET-MAD relaxed 171 starts, of which 171 kept this phase, and r²SCAN+rVV10 refined 15.", "r²SCAN+rVV10": {"a_A": 3.173, "c_A": 5.159, "c_over_a": 1.626, "mean_u": 0.3772, "least_and_most_buckling_of_a_column_A": [0.51, 0.71], "volume_per_cation_site_A3": 22.49, "by_element": {"Ga": {"coordination": 4.0, "bond_A": 1.94, "bader_charge_e": 1.67}, "Ge": {"coordination": 3.8, "bond_A": 1.864, "bader_charge_e": 2.08}, "N": {"coordination": 3.8, "bond_A": 1.928, "bader_charge_e": -1.66}}}, "r²SCAN": {"a_A": 3.18, "c_A": 5.171}, "PBEsol": {"a_A": 3.179, "c_A": 5.172}, "LDA": {"a_A": 3.15, "c_A": 5.127}, "gap_eV": {"r²SCAN+rVV10": 1.24, "r²SCAN": 1.23, "PBEsol": 0.79, "LDA": 0.99, "HSE06": 2.17}, "lowest_sites_found": [{"what": "cation vacancy", "bonded_sites": ["N", "N", "N", "N"], "nearest_dopant_A": 3.2, "nearest_vacancy_A": 5.5}, {"what": "cation vacancy", "bonded_sites": ["N", "N", "N", "N"], "nearest_dopant_A": 3.2, "nearest_vacancy_A": 5.5}]}, "layered hexagonal (held flat)": {"r²SCAN+rVV10": {"a_A": 3.286, "c_A": 4.707, "c_over_a": 1.432, "mean_u": 0.5, "least_and_most_buckling_of_a_column_A": [0.0, 0.0], "volume_per_cation_site_A3": 22.01, "by_element": {"Ga": {"coordination": 3.6, "bond_A": 1.934, "bader_charge_e": 1.71}, "Ge": {"coordination": 3.9, "bond_A": 1.886, "bader_charge_e": 2.12}, "N": {"coordination": 3.5, "bond_A": 1.928, "bader_charge_e": -1.69}}}, "r²SCAN": {"a_A": 3.286, "c_A": 4.757}, "PBEsol": {"a_A": 3.296, "c_A": 4.709}, "LDA": {"a_A": 3.268, "c_A": 4.662}, "gap_eV": {"r²SCAN+rVV10": 1.64, "r²SCAN": 1.63, "PBEsol": 1.16, "LDA": 1.39, "HSE06": 2.51}, "last_filled_and_first_empty_levels'_shifts_from_the_wurtzite_phase_eV": {"HSE06": [-0.45, -0.11]}}, "rock salt": {"search": "PET-MAD relaxed 171 starts, of which 171 kept this phase, and r²SCAN+rVV10 refined 18.", "r²SCAN+rVV10": {"a_A": 4.21, "volume_per_cation_site_A3": 18.65, "by_element": {"Ga": {"coordination": 5.8, "bond_A": 2.095, "bader_charge_e": 1.76}, "Ge": {"coordination": 5.7, "bond_A": 2.011, "bader_charge_e": 2.13}, "N": {"coordination": 5.5, "bond_A": 2.083, "bader_charge_e": -1.73}}}, "r²SCAN": {"a_A": 4.22}, "PBEsol": {"a_A": 4.225}, "LDA": {"a_A": 4.186}, "gap_eV": {"r²SCAN+rVV10": 1.29, "r²SCAN": 1.3, "PBEsol": 0.8, "LDA": 0.81, "HSE06": 2.06}, "last_filled_and_first_empty_levels'_shifts_from_the_wurtzite_phase_eV": {"HSE06": [-0.9, -1.0]}, "lowest_sites_found": [{"what": "cation vacancy", "bonded_sites": ["N", "N", "N", "N", "N", "N"], "nearest_dopant_A": 3.0, "nearest_vacancy_A": 3.0}, {"what": "cation vacancy", "bonded_sites": ["N", "N", "N", "N", "N", "N"], "nearest_dopant_A": 3.0, "nearest_vacancy_A": 3.0}]}, "zinc blende": {"search": "PET-MAD relaxed 171 starts, of which 171 kept this phase, and r²SCAN+rVV10 refined 9.", "r²SCAN+rVV10": {"a_A": 4.48, "volume_per_cation_site_A3": 22.48, "by_element": {"Ga": {"coordination": 3.9, "bond_A": 1.94, "bader_charge_e": 1.66}, "Ge": {"coordination": 3.9, "bond_A": 1.867, "bader_charge_e": 2.07}, "N": {"coordination": 3.8, "bond_A": 1.929, "bader_charge_e": -1.64}}}, "r²SCAN": {"a_A": 4.49}, "PBEsol": {"a_A": 4.49}, "LDA": {"a_A": 4.449}, "gap_eV": {"r²SCAN+rVV10": 1.29, "r²SCAN": 1.27, "PBEsol": 0.84, "LDA": 1.03, "HSE06": 2.2}, "last_filled_and_first_empty_levels'_shifts_from_the_wurtzite_phase_eV": {"HSE06": [-0.16, -0.13]}, "lowest_sites_found": [{"what": "cation vacancy", "bonded_sites": ["N", "N", "N", "N"], "nearest_dopant_A": 3.2, "nearest_vacancy_A": 8.4}, {"what": "cation vacancy", "bonded_sites": ["N", "N", "N", "N"], "nearest_dopant_A": 3.2, "nearest_vacancy_A": 8.4}]}}, "r²SCAN+rVV10_structure_of_the_wurtzite_phase": {"cell_A": [[9.518, 0.0, 0.0], [0.0, 10.991, 0.0], [0.0, 0.0, 10.319]], "fractional_positions": {"Ga": "0.0004 0.9996 0.0004; 0.1661 0.2498 0.0015; 0.0005 0.1656 0.2539; 0.1678 0.4168 0.2524; 0.0043 0.9976 0.5001; 0.1660 0.2506 0.4992; 0.9995 0.1654 0.7497; 0.1612 0.4160 0.7490; 0.9986 0.5002 0.9985; 0.1650 0.7504 0.9958; 0.0019 0.6682 0.2569; 0.1673 0.9150 0.2546; 0.9955 0.5066 0.4971; 0.0013 0.6670 0.7449; 0.1661 0.9126 0.7467; 0.3324 0.9993 0.0009; 0.4997 0.2483 0.0010; 0.3348 0.1658 0.2518; 0.4990 0.4185 0.2567; 0.5029 0.2531 0.5002; 0.3315 0.1680 0.7508; 0.3316 0.4989 0.9999; 0.5019 0.7496 0.9988; 0.3290 0.6657 0.2551; 0.4999 0.9163 0.2512; 0.4949 0.7453 0.4966; 0.4997 0.9166 0.7493; 0.6669 0.9992 0.0007; 0.8337 0.2507 0.9994; 0.6655 0.1675 0.2520; 0.6675 0.9991 0.4996; 0.8332 0.2519 0.4986; 0.6687 0.1665 0.7509; 0.8303 0.4170 0.7460; 0.6689 0.5014 0.9958; 0.8332 0.7497 0.9982; 0.8335 0.9168 0.2529; 0.8370 0.7481 0.4967; 0.6674 0.6633 0.7459; 0.8334 0.9153 0.7491", "Ge": "0.3283 0.9988 0.4979; 0.5062 0.4188 0.7487; 0.3385 0.5012 0.4932; 0.3304 0.6702 0.7474; 0.8369 0.4174 0.2569; 0.6680 0.6704 0.2572", "N": "0.9991 0.9998 0.1884; 0.1675 0.2497 0.1908; 0.0008 0.1664 0.4407; 0.1718 0.4202 0.4431; 0.0007 0.9987 0.6896; 0.1670 0.2505 0.6884; 0.9999 0.1669 0.9392; 0.1663 0.4164 0.9370; 0.9969 0.4971 0.1877; 0.1672 0.7497 0.1846; 0.9914 0.6640 0.4347; 0.1721 0.9298 0.4364; 0.9982 0.4992 0.6873; 0.1719 0.7460 0.7041; 0.9982 0.6656 0.9380; 0.1673 0.9182 0.9375; 0.3351 0.9994 0.1880; 0.5008 0.2522 0.1884; 0.3361 0.1627 0.4431; 0.4836 0.4098 0.4374; 0.3338 0.0018 0.6827; 0.4994 0.2561 0.6925; 0.3329 0.1663 0.9383; 0.4981 0.4156 0.9344; 0.3331 0.5000 0.1852; 0.5034 0.7465 0.1879; 0.3417 0.6550 0.4364; 0.4918 0.9202 0.4418; 0.3386 0.5020 0.6870; 0.4944 0.7475 0.6893; 0.3364 0.6644 0.9325; 0.4991 0.9164 0.9375; 0.6665 0.0006 0.1897; 0.8322 0.2556 0.1893; 0.6657 0.1661 0.4399; 0.8493 0.4077 0.4286; 0.6649 0.0000 0.6887; 0.8333 0.2490 0.6881; 0.6665 0.1663 0.9393; 0.8335 0.4156 0.9385; 0.6723 0.5037 0.1914; 0.8285 0.7485 0.1870; 0.6648 0.6911 0.4281; 0.8353 0.9203 0.4397; 0.6617 0.4974 0.7019; 0.8316 0.7495 0.6875; 0.6663 0.6676 0.9377; 0.8331 0.9168 0.9383"}}, "run_times": ["one phase's search with PET-MAD, and its r²SCAN+rVV10 relaxations in our DFT code, 6 runs (94 atoms): 435 to 1,342 s each on 8 vCPUs (AMD EPYC).", "one route's r²SCAN+rVV10 relaxations and elastic bands in our DFT code, with starts and steps from PET-MAD (94 atoms): 446 s on 8 vCPUs (AMD EPYC).", "r²SCAN+rVV10 single points in our DFT code, with a search for lower electronic states and Bader charges (94 atoms): 1,184 s on 8 vCPUs (Intel Xeon).", "the phases, bands and saddle relaxed again in r²SCAN, in our DFT code, with steps from PET-MAD (94 atoms): 1,858 s on 8 vCPUs (AMD EPYC).", "r²SCAN single points in our DFT code, with a search for lower electronic states (94 atoms): 147 s on 8 vCPUs (AMD EPYC).", "the phases, bands and saddle relaxed again in PBEsol, in our DFT code, with steps from PET-MAD (94 atoms): 791 s on 8 vCPUs (Intel Xeon).", "PBEsol single points in our DFT code, with a search for lower electronic states (94 atoms): 91 s on 8 vCPUs (AMD EPYC).", "the phases, bands and saddle relaxed again in LDA, in our DFT code, with steps from PET-MAD (94 atoms): 639 s on 8 vCPUs (AMD EPYC).", "LDA single points in our DFT code, with a search for lower electronic states (94 atoms): 73 s on 8 vCPUs (AMD EPYC).", "HSE06 single points in our DFT code, with a search for lower electronic states (94 atoms): 107 s on one H100."]}